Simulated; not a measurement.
{"formula": "TiPt12In3", "space_group": "P4/mmm", "property": "electric field gradients and quadrupole couplings", "method": {"name": "r²SCAN", "program": "dft", "known_error": "These runs use's own PAW data, which differ from the ground state's."}, "notes": ["The gradients are for atoms at rest. Vzz is the tensor's principal value of largest size. A coupling is the size of eQVzz/h, for the isotope's tabulated quadrupole moment Q (Stone, IAEA, INDC(NDS)-0833, 2021). A site's number counts its element's sites in the structure's order.", "Spin–orbit coupling is left out, which can move the gradients at and beside Pt and In. In our tests it moved some heavy elements' by next to nothing, and Bi's in Bi₂Se₃ by over half."], "caution": "Some of these results are doubtful; see the notes after them.", "values": {"sites": {"Ti": {"Vzz_1e21_V_per_m2": -0.32, "asymmetry": 0.0, "isotope": "49Ti", "quadrupole_coupling_size_MHz": 1.94, "highest_NQR_line_MHz": 0.416}, "Pt1": {"Vzz_1e21_V_per_m2": -9.18, "asymmetry": 0.0, "Vzz_axis": "along c"}, "Pt2": {"Vzz_1e21_V_per_m2": -9.39, "asymmetry": 0.0, "Vzz_axis": "along c"}, "Pt3": {"Vzz_1e21_V_per_m2": -9.45, "asymmetry": 0.0, "Vzz_axis": "along c"}, "Pt4": {"Vzz_1e21_V_per_m2": -9.53, "asymmetry": 0.08, "Vzz_axis": "at right angles to c"}, "Pt5": {"Vzz_1e21_V_per_m2": -11.2, "asymmetry": 0.12, "Vzz_axis": "at right angles to c"}, "In1": {"Vzz_1e21_V_per_m2": null}, "In2": {"Vzz_1e21_V_per_m2": 1.17, "asymmetry": 0.0, "isotope": "115In", "quadrupole_coupling_size_MHz": 21.9, "highest_NQR_line_MHz": 3.64}}}, "structure": {"cell": {"a": 3.99, "c": 15.961}, "sites": [["Ti", "1a", 0, 0, 0], ["Pt", "1c", 0.5, 0.5, 0], ["Pt", "1d", 0.5, 0.5, 0.5], ["Pt", "2h", 0.5, 0.5, 0.2456], ["Pt", "4i", 0, 0.5, 0.1174], ["Pt", "4i", 0, 0.5, 0.3735], ["In", "1b", 0, 0, 0.5], ["In", "2g", 0, 0, 0.2485]], "relaxed_in": "r²SCAN", "starting_structure": "a calculated one from the Alexandria database"}, "ground_state": {"method": "r²SCAN", "program": "dft", "energy_above_hull_meV_per_atom": 0, "magnetic_order": "none"}, "notes_on_the_results": {"notes": ["In 10²¹ V/m², Vzz comes out as +0.31 (asymmetry 0.00) at In1. That isn't given as a value, since it changes much with the k-points.", "By Löwdin's projections in the DFT code, Pt3's d orbitals hold 9.04 electrons, and dxy + dx²−y² − (dxz + dyz)/2 − dz² is +0.06, with z along the axis of Vzz; Pt4's d orbitals hold 8.98 electrons, and dxy + dx²−y² − (dxz + dyz)/2 − dz² is +0.04, with z along the axis of Vzz; Pt5's d orbitals hold 9.02 electrons, and dxy + dx²−y² − (dxz + dyz)/2 − dz² is +0.06, with z along the axis of Vzz. These counts move charge from anions to cations, so they compare only between sites with like neighbours, and to about 0.03 electron. A positive imbalance makes Vzz more positive, but uneven p orbitals, which aren't counted, often outweigh it.", "The gradient at Pt1, Pt2, Pt3, Pt4 and Pt5 is what is left of large parts that cancel.", "At Ti and In2, a coarser mesh of k-points may change the gradient by up to a quarter, or by 0.04 × 10²¹ V/m² where it is small.", "We haven't compared a gradient at Pt1, Pt2, Pt3, Pt4 and Pt5 with measurement, so the known error doesn't cover it."]}, "run_times": {"this_property": ["r²SCAN single point with electric field gradients (16 atoms, 726 k-points): 85 s on 4 vCPUs (Intel Xeon).", "r²SCAN single point with electric field gradients on a coarser k-mesh as a check (16 atoms, 324 k-points): 74 s on 4 vCPUs (Intel Xeon).", "r²SCAN single point (16 atoms, 864 k-points): 40 s on 16 vCPUs (Intel Xeon).", "Together these used 21 vCPU-minutes."]}}